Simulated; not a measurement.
{"formula": "Ra3Mn2RuO9", "space_group": "R3m", "property": "Mössbauer parameters", "of": {"nucleus": "99Ru"}, "method": {"name": "r²SCAN", "program": "dft", "known_error": "In our tests its isomer shifts missed 11 measured ones by 0.06 mm/s on average, of a range of 1.9."}, "notes": ["The parameters are for atoms at rest. Velocities are for the γ ray of 89.4 keV. They are calculated without the U, on the structure and in the magnetic order that r²SCAN+U gave. The coupling is eQVzz, for the excited level's tabulated quadrupole moment Q of +231 mb (Stone, IAEA, INDC(NDS)-0833, 2021).", "The hyperfine field rests on the calculated magnetic order, leaves out its orbital and dipolar parts, which can be as large, and isn't given as a value. In our tests on two oxides, with parallel spins, it was 0.9 and 2.9 times the measured one.", "The isomer shift is against Ru metal, from the density at the nucleus by a straight line that is fitted to the measured shifts of 11 sites. Four of those are complex ions, which we calculated in salts of our own choice. We haven't compared this nucleus's calculated couplings with measured ones.", "The gradients are those of the magnetic state, whose order, uneven filling of the orbitals or slight distortion can give a site a gradient or an asymmetry that the structure's symmetry forbids.", "The gradient at Ru depends on how its open d shell is filled, which spin–orbit coupling, left out here, can change. In our tests on four salts of Fe with nearly degenerate d orbitals, the splittings were mostly 1.6 to 3 times too large.", "The remaining notes are on the crystal's structure and ground state.", "Nearly all the compounds of Ra from which the hull is built are copies of like elements' compounds, so a missing competing phase is likelier than usual.", "The magnetic orders were compared without spin–orbit coupling, which is strong on Ru, and can change which is lowest.", "r²SCAN+U can choose the wrong magnetic order, or give one to a crystal that really has none."], "caution": "The crystal's structure or ground state is in some doubt; see the notes after the results.", "values": {"sites": {"Ru": {"isomer_shift_mm_per_s": -0.29, "quadrupole_coupling_mm_per_s": 1.33, "Vzz_1e21_V_per_m2": 17.1, "asymmetry": 0.3, "Vzz_axis": "at 40° to its shortest bond (to O)", "contact_hyperfine_field_T": null}}}, "structure": {"cell": {"a": 5.834, "c": 21.452}, "sites": [["Ra", "3a", 0, 0, 0], ["Ra", "3a", 0, 0, 0.2175], ["Ra", "3a", 0, 0, 0.4363], ["Mn", "3a", 0, 0, 0.72], ["Mn", "3a", 0, 0, 0.8365], ["Ru", "3a", 0, 0, 0.6005], ["O", "9b", 0.143, 0.857, 0.7774], ["O", "9b", 0.1709, 0.8291, 0.5506], ["O", "9b", 0.1869, 0.8131, 0.3294]], "relaxed_in": "r²SCAN+U (U = 1.7 eV on Mn)", "starting_structure": "a guess, made by putting other elements into another crystal's structure, with its cell estimated from like compounds, by learned potentials and a fit to DFT's volumes"}, "ground_state": {"method": "r²SCAN+U", "program": "dft", "energy_above_hull_meV_per_atom": 26, "magnetic_order": "antiferromagnetic", "kind_of_order_is_decided_in_this_method": false}, "notes_on_the_results": {"notes": ["At Ru the calculation gives a contact hyperfine field of size 34.2 T.", "By Löwdin's projections, Ru's d orbitals hold 6.25 electrons, and dxy + dx²−y² − (dxz + dyz)/2 − dz² is +0.54, with z along the axis of Vzz. These counts move charge from anions to cations, so they compare only between sites with like neighbours, and to about 0.03 electron. A positive imbalance makes Vzz more positive, but uneven p orbitals, which aren't counted, often outweigh it.", "The remaining notes are on the crystal's structure and ground state.", "The magnetic order is in doubt, since the runs that ranked the orders may have filled the orbitals differently.", "In its magnetic order, a distortion strains the crystal by up to 0.7% and shifts atoms by up to 0.03 Å, which is averaged out in the structure that is given.", "The electrons with a U may settle in several states, and this is the lowest that a search found in this cell.", "The crystal has moments on Ru, which has no U, and in our tests on such compounds the gap in r²SCAN+U was typically a third of HSE06's."]}, "run_times": {"this_property": ["r²SCAN single point, 3 runs (30 atoms, spin-polarised): from 61 s (24 k-points) to 3.9 min (96 k-points) on 16 vCPUs (Intel Xeon), summing to 8.7 min.", "r²SCAN single point with electric field gradients (30 atoms, 96 k-points, spin-polarised): 2.3 min on 16 vCPUs (Intel Xeon).", "Together these used 2.9 vCPU-hours."]}}